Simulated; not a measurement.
{"defect": "a vacancy of O", "passivant": "2 F", "place": "1.8 Å into the amorphous SiO₂ from interface 1, monolayer MoS₂ under amorphous SiO₂", "stack": "amorphous SiO₂ on monolayer MoS₂", "series": ["the passivants of one O vacancy (at O149, a vacancy of O) in a stack of amorphous SiO₂ on monolayer MoS₂, by the passivant"], "model": "The clean cell has 183 atoms and is 12.7 × 11.0 Å in the plane. It repeats 6 Å of monolayer MoS₂ and 16 Å of amorphous SiO₂, with no vacuum. The periodic stack alternates unstrained monolayer MoS₂ with amorphous SiO₂, whose outermost O atoms are 14 Å apart, across van der Waals gaps. The oxide's faces have 2.9 hydroxyl groups per nm². The oxide was melted and quenched alone, between flat walls, on the learned potential NEP89, and then annealed on the learned potential PET-MAD, while a restraint kept the film from polarising along the normal. This one was chosen from 8 that r²SCAN+rVV10 relaxed, by their energies, gaps, built-in fields and odd coordinations. r²SCAN+rVV10 aged it by keeping whichever of 84 local disturbances lowered it, and relaxed its atoms and its period. It is one model of many possible local structures.", "method": "Plane-wave PAW DFT in our DFT code, with waves that fade out about a cutoff of 510 eV and end at 561, the one k-point (¼, ¼, ¼) and 0.01 eV of Gaussian smearing. The meta-GGA r²SCAN and the screened hybrid HSE06 each relaxed all the atoms, at a fixed lattice. In this stack r²SCAN has rVV10 and HSE06 has D3(BJ), and the others have no dispersion. In the model that corrects for periodic images, the sheet has its bulk crystal's permittivities over one layer's spacing, and a further 0.6 Å of vacuum, with smoothed edges, parts it from the insulator on each side. That width was fitted to the far atoms' potentials in 58 charged states of such stacks with glasses, and in five with h-BN. The learned potential PET-MAD, which knows no charge, relaxed 48 starts of the bare defect and 54 with the passivant, and proposed their forms. Rough neutral single points, and then the relaxed states' orbitals, suggested which charges could be stable with the Fermi level between about -1.6 and 3.7 eV on HSE06's scale below. No charge past ±4 was tried, nor past ±2 in a cell that differs from the clean one only by an O atom or an added H. r²SCAN relaxed the likeliest forms, and any that were built by rule, with the charge +2, +1 or 0 when bare and 0 with the passivant. In each charge that the bare defect or the passivated one held, it also relaxed any new form among the lowest two that another learned potential found from those forms and 32 or more distortions. For the bare and the passivated defect that search had two rounds, whose starts and forms are counted together, repeats included. The second had more and other distortions, and handed up to twice as many forms to r²SCAN. HSE06 relaxed the lowest of them, and further starts. Each charge's lowest state was then solved again with a free spin and a search for lower electronic states. A charge counts only if it stays at the defect, and its periodic images are removed by this study's own solution of Komsa and Pasquarello's model for layered dielectrics. The single points are only of the charges that HSE06 holds. So small a cell can't show a shallow level. A layer's band edges are calculated apart, in the same functional on a k-mesh, and lined up by the potential at its inner atoms. They are the bulk material's, and lack a thin layer's confinement, though a monolayer's are those of the lone sheet. A crystal's have r²SCAN's shift from spin–orbit coupling, which nothing else has, and a glass's lie in the tails of its bands. No energy has vibrations or temperature.", "known_errors": "Against 10 measured activation energies of H₂'s reaction with dangling bonds and of the H's loss, with zero-point terms, HSE06 was 0.35 eV off on average (16% of their size). That missed our marks, but beat predicting no change between like cases. The others' mean misses were: HISS 0.36 eV (17%), r²SCAN 0.39 eV (18%). At the Si and Ge of a channel, its barriers counted from H₂ in the gas were on average 0.33 eV too low (21%), and its energies to free an H atom 0.48 eV too high (18%). Some of the measured barriers count from H₂ dissolved in the oxide, which could move that first error by 0.1 eV (6%) either way. Those are all in Si, SiGe, SiC or SiO₂, and no other material's, passivant's or step's energy was checked. r²SCAN's anharmonic X–H stretches were on average 2.6% from 12 measured ones, some of them on free surfaces. That failed our check, as it did no better between like cases than predicting no change. Against 10 measured levels of dangling bonds at Si and SiC under SiO₂, HSE06 was 0.58 eV off on average (28% of the gap). That failed our check, as it did no better between like cases than predicting no change. On Si its +1/0 levels were on average 0.31 eV too low (28%), and its 0/−1 levels 0.13 eV too high (12%). On SiC those of a C adatom over a second-layer C, which may not be the measured centre, were 2.01 eV too high (62%). Against 46 measured levels of main-group defects in bulk crystals, placed in the middle of such stacks' channels, HSE06 gave a value for 43, and was 0.13 eV off on average (7% of the gap). That missed our marks, but beat predicting no change between like cases. Against 24 measured levels of transition metals placed likewise, HSE06 was 0.18 eV off on average (13% of the gap). That passed our check. Against 9 measured levels in insulators, which are less surely assigned, HSE06 gave a value for 7, and was 0.54 eV off on average (8% of the insulator's calculated gap), mostly too low. That missed our marks, but beat predicting no change between like cases. Against 36 measured valence offsets at insulators, HSE06 was 0.73 eV off on average (36% of their size), mostly too low. That missed our marks, but beat predicting no change between like cases. HSE06's isotropic hyperfine couplings were a median of 22% from 9 measured ones. That missed our marks, but beat predicting no change between like cases. This stack's HSE06 barrier for holes from MoS₂ into amorphous SiO₂, as a mean over its interfaces, is 1.17 eV (30%) under one laboratory's measurement. A 4×4 k-mesh moved r²SCAN's formation energies of seven defects by up to 0.03 eV (about 1%) in a stack on Si that is 12 Å wide, and a Si vacancy's by 0.18 eV (about 5%) in one of 11 Å. The search for forms had one round unless the method says two, and it can miss a lower one, above all in a glass. After one round, a harder search put some charge over 0.1 eV lower in r²SCAN in 18 of 70 random defects, by 0.55 eV on average (19% of those formation energies) and up to 1.3. After two, a third round did so in 8 of 50 others, by 0.47 eV on average (23% of those formation energies) and up to 1.0. A state with fewer than two unpaired electrons had our DFT code's light search for lower electronic states, and its standard one lowered none of 180 such states. In 139 defects, VASP's r²SCAN levels on the same structures differed by 0.02 eV on average (0.8% of the first layer's HSE06 gap). In 73 cases drawn at random, a wider search from another seed found a passivated form over 0.1 eV lower in r²SCAN for 21, by up to 3.44 eV (74% of its binding energy). In 69 cases, VASP's r²SCAN binding energy on the same structures differed by 0.03 eV on average (0.5%).", "notes": ["The lone interstitial: In HSE06's charge −1 it brings the new bond Si66–F184. In HSE06's charge 0 the whole sheet has slid along the film, as only so small a cell allows. That is in its energy.", "Bare: In HSE06's charge +2 and +1 the whole sheet has slid along the film, as only so small a cell allows. That is in its energy.", "Bare: The defect may have further levels in its own layer's wider gap, since a charge whose orbital lies in the bands of monolayer MoS₂ can't be kept on it here.", "Bare: At a level outside the gap of monolayer MoS₂, one of the two charges would in time give its carrier to those bands. It stays at the defect here, since this thin cell's gap is wider or its own atoms hold it.", "With the passivant: No other charge was run, as no form had an orbital at the defect that could take one in that range. This cell can't show a shallow level.", "With the passivant: The defect may have further levels in its own layer's wider gap, since a charge whose orbital lies in the bands of monolayer MoS₂ can't be kept on it here.", "Bare: In HSE06's charge +2 and +1 the atoms that have moved or rebonded reach nearly or right across the cell, so that form may need its own periodic images. "], "conventions": "Edges, levels and orbitals count from each functional's own valence edge of monolayer MoS₂, where that layer comes nearest to the bare defect, though a lone interstitial inside that layer counts from the edge at its own place. A built-in field makes that edge vary with depth, which moves any energy that changes the charge. A binding energy is what it takes to remove the passivant, and a reaction energy is negative where passivation gives energy off. An energy at an edge or at mid-gap has the Fermi level there in monolayer MoS₂, and each defect in its lowest held charge. Atoms keep their numbers in the clean stack, added ones follow those, and z runs across the layers. Each near atom is at its periodic image nearest the defect, so a bond may cross the cell's edge. An IAO charge is an atom's charge in our DFT code's intrinsic atomic orbitals.", "band_edges_eV": {"HSE06": {"monolayer MoS₂": {"valence": 0.0, "conduction": 2.12}, "amorphous SiO₂": {"valence": -2.71, "conduction": 4.76}}, "HISS": {"monolayer MoS₂": {"valence": 0.0, "conduction": 2.14}, "amorphous SiO₂": {"valence": -3.34, "conduction": 5.21}}, "TASK": {"monolayer MoS₂": {"valence": 0.0, "conduction": 1.76}, "amorphous SiO₂": {"valence": -2.32, "conduction": 6.17}}, "r²SCAN": {"monolayer MoS₂": {"valence": 0.0, "conduction": 1.73}, "amorphous SiO₂": {"valence": -2.07, "conduction": 4.17}}}, "binding_energy_eV": {"against 2 free F atoms": {"with both in charge 0": {"HSE06": 11.78, "HISS": 11.86, "r²SCAN": 12.18}, "at the valence edge": {"HSE06": 10.74, "HISS": 11.12, "r²SCAN": 11.7}, "at mid-gap": {"HSE06": 11.78, "HISS": 11.86, "r²SCAN": 12.18}, "at the conduction edge": {"HSE06": 11.78, "HISS": 11.86, "r²SCAN": 12.18}}, "against 2 separate atoms of interstitial F, as found at one place 6.9 Å into the amorphous SiO₂": {"at the valence edge, where HSE06 gives that the charge −1": {"HSE06": 7.99, "r²SCAN": 7.85}, "at mid-gap, where HSE06 gives that the charge −1": {"HSE06": 6.91, "r²SCAN": 6.6}, "at the conduction edge, where HSE06 gives that the charge −1": {"HSE06": 4.79, "r²SCAN": 4.87}}}, "reaction_energy_at_mid-gap_eV": {"exchanging atoms with F₂ molecules": {"HSE06": -10.22, "HISS": -10.56, "r²SCAN": -10.46}, "from 2 HF, giving off H₂": {"HSE06": -4.41, "HISS": -4.48, "r²SCAN": -4.83}}, "effect on the gap of monolayer MoS₂": {"bare, it has a deep level in the gap; with the passivant, it is neutral across the gap": ["HSE06", "HISS", "r²SCAN"]}, "lowest_held_charges_as_the_Fermi_level_rises_through_that_gap": {"bare": {"HSE06": ["+2", "0"], "HISS": ["+2", "0"], "TASK": ["0"], "r²SCAN": ["+2", "0"]}, "passivated": {"HSE06": ["0"], "HISS": ["0"], "r²SCAN": ["0"]}}, "charge_transition_levels_eV": {"bare": {"+2/+1, which are never the lowest together in HSE06": {"TASK": 0.14}, "+2/0": {"HSE06": 0.52, "HISS": 0.37, "TASK": -0.46, "r²SCAN": 0.24}, "+1/0, which are never the lowest together in HSE06": {"HSE06": -0.38, "HISS": -0.43, "TASK": -1.06, "r²SCAN": -0.51}}, "passivated": "No deep level was found."}, "agreement_of_the_functionals": {"spread_of_the_binding_energy_at_mid-gap": "0.40 eV, or 3% of HSE06's binding energy", "all_give_the_reaction_with_the_elements_one_sign": true, "all_give_one_effect_on_the_gap": true}, "bare_at_mid-gap_in_HSE06": [{"charge": "0", "net_spin_moment_mu_B": 0, "atoms": [{"atom": "Si71", "bonds_angstrom": {"O106": 1.618, "O136": 1.647, "O141": 1.662, "Si75": 2.351}, "bond_angles_degrees": [88.2, 101.2, 107.3, 107.8, 109.9, 138.2], "iao_charge": 1.36, "iao_charge_in_the_clean_stack": 1.83}, {"atom": "Si75", "bonds_angstrom": {"O163": 1.615, "O124": 1.634, "O98": 1.657, "Si71": 2.351}, "bond_angles_degrees": [86.6, 104.9, 109.0, 110.0, 112.7, 129.0], "iao_charge": 1.38, "iao_charge_in_the_clean_stack": 1.81}], "distances_across_the_defect_angstrom": {"Si71–Si75": 2.35}, "new_bonds_angstrom": {"Si71–Si75": 2.35}, "largest_move_of_a_host_atom_angstrom": {"within 5 Å": 0.74, "beyond": 0.21}, "localised_orbitals": [{"eV": -1.65, "spin": "both", "filling": 1.0, "share_on_the_near_atoms": 0.7, "largest_shares": {"Si71": 0.17, "Si75": 0.17, "O141": 0.08, "O136": 0.07}}], "included_correction_for_periodic_images_eV": 0.0}], "passivated_in_HSE06": [{"charge": "0", "net_spin_moment_mu_B": 0, "atoms": [{"atom": "F184", "bonds_angstrom": {"Si75": 1.575}, "iao_charge": -0.54}, {"atom": "F185", "bonds_angstrom": {"Si71": 1.576}, "iao_charge": -0.54}, {"atom": "Si71", "bonds_angstrom": {"F185": 1.576, "O106": 1.592, "O136": 1.618, "O141": 1.625}, "bond_angles_degrees": [107.6, 107.8, 108.0, 109.1, 110.5, 113.8], "iao_charge": 1.91, "iao_charge_in_the_clean_stack": 1.83}, {"atom": "Si75", "bonds_angstrom": {"F184": 1.575, "O163": 1.605, "O124": 1.615, "O98": 1.626}, "bond_angles_degrees": [105.7, 109.3, 109.5, 109.8, 111.2, 111.2], "iao_charge": 1.88, "iao_charge_in_the_clean_stack": 1.81}], "distances_across_the_defect_angstrom": {"Si71–Si75": 3.96}, "new_bonds_angstrom": {"Si71–F185": 1.58, "Si75–F184": 1.57}, "largest_move_of_a_host_atom_angstrom": {"within 5 Å": 1.34, "beyond": 0.14}, "included_correction_for_periodic_images_eV": 0.0, "near_atoms_angstrom": {"Si75": [-1.6, -0.22, 0.25], "O124": [-1.24, 1.24, -0.33], "F185": [1.84, 0.3, -0.35], "O98": [-0.85, -0.32, 1.69], "O163": [-1.12, -1.38, -0.74], "Si71": [2.27, -0.27, 1.06], "O141": [1.41, -1.61, 1.38], "Si53": [0.06, -1.52, 2.29], "H178": [-1.5, -2.26, -0.71], "Si60": [-1.23, 2.61, 0.54], "O136": [1.91, 0.83, 2.18], "O156": [-0.02, 2.57, 1.6], "F184": [-3.16, -0.32, 0.47], "S4": [-0.07, 0.0, -3.42], "Si56": [1.23, 2.25, 2.56], "O106": [3.82, -0.62, 0.97], "O152": [-2.68, 2.7, 1.23], "O148": [-2.95, -1.47, 3.13], "S10": [3.1, 0.0, -3.42], "Si49": [-2.32, -2.96, 3.01], "O159": [6.22, 0.44, 1.45]}}], "run_times": ["r²SCAN relaxation in our DFT code, 20 runs (182 to 183 atoms): 63 to 1,428 s each on 16 vCPUs (AMD EPYC, AMD EPYC 9755, AMD EPYC 9R45, Intel Xeon).", "search of the defect's forms with the learned potential PET-MAD, 6 runs (182 to 184 atoms): 221 to 386 s each on 16 vCPUs (AMD EPYC, Intel Xeon).", "r²SCAN single point with a search for lower states in our DFT code, 4 runs (182 to 183 atoms): 199 to 427 s each on 16 vCPUs (AMD EPYC, Intel Xeon).", "r²SCAN rough single points on the proposed forms in our DFT code, 13 runs (182 to 184 atoms): 19 to 204 s each on 16 vCPUs (AMD EPYC, AMD EPYC 9755, Intel Xeon).", "relaxations with a learned potential, and not DFT, 11 runs (182 to 184 atoms): 3 to 14 s each on one shared H100.", "HSE06 relaxation in our DFT code, 4 runs (182 to 183 atoms): 453 to 2,101 s each on 16 vCPUs (AMD EPYC, AMD EPYC 9755, Intel Xeon).", "HSE06 single point with a search for lower states in our DFT code, 4 runs (182 to 183 atoms): 909 to 1,366 s each on 16 vCPUs (AMD EPYC, Intel Xeon).", "HISS single point with a search for lower states in our DFT code, 4 runs (182 to 183 atoms): 1,029 to 2,107 s each on 16 vCPUs (AMD EPYC, Intel Xeon).", "TASK single point with a search for lower states in our DFT code, 4 runs (182 to 183 atoms): 193 to 707 s each on 16 vCPUs (AMD EPYC, Intel Xeon).", "r²SCAN relaxation in our DFT code, 30 runs (183 to 184 atoms): 15 to 32 s each on one H100.", "r²SCAN single point with a search for lower states in our DFT code, 3 runs (184 atoms): 16 to 19 s each on one H100.", "HSE06 relaxation in our DFT code, 4 runs (184 atoms): 16 to 47 s each on one H100.", "HSE06 single point with a search for lower states in our DFT code, 3 runs (184 atoms): 36 to 38 s each on one H100.", "HISS single point with a search for lower states in our DFT code (184 atoms): 57 s on one H100."]}